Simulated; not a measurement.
{"material": "amorphous SiO₂/largely crystalline HfO₂ with an oxide layer of 50% B and 50% Sc, at 10.9×10¹⁴ cations/cm²", "family": "thinner and thicker dipole layers between amorphous silica and largely crystalline hafnia", "design": {"dopant": "Sc", "codopant": "B", "share": 50, "cations": 12}, "added_cations_1e14_per_cm2": {"B": 5.44, "Sc": 5.44}, "method": "Learned potentials made this structure. NEP89 quenched the two films, and PET-MAD relaxed them, and then, with every mass set to 25 u, melted the middle of the stack at 5000 K, held it at 3200 K for 4.5 ps, cooled it to 1400 K in 9 ps and then to 100 K, and relaxed it. r²SCAN at 500 eV (PAW, Γ point, dipole correction) then relaxed it for up to 12 steps, towards 0.12 eV/Å. Atoms tagged 0 stayed where the potentials put them, and those tagged 2 moved as one body. The undoped stacks' and crystalline oxides' values were calculated beforehand in the DFT code, with the same PAW files. A threshold shift is the vacuum step of a blank, which is the same stack with a layer of HfO₂, less this stack's. The blank's layer has as many cations as this one. What HSE06 adds to the blank is taken from a blank with eight. No cell was tested for whether bonds still join the silica to the hafnia.", "check_against_measurements": "At this dose the method failed its check. With La, Al and Y, mean shifts from the blank were 0.37 V off, where predicting no shift gives 0.29, though the three came out in the measured order. From the stack with no layer, which wasn't the check's zero, they were 0.20 V off. The measured values were interpolated or scaled from other doses, and the other elements and quantities are unchecked at this one. No measured shift was compared for B. Measured with Sc alone, in other stacks: −0.05 V for a whole film of its oxide, with fixed charge taken out (Adachi et al., ECS Transactions 11(4), 157, 2007).", "limits": "There is no silicon channel, gate metal or fixed charge, and the layer was put at the interface by hand. The potentials have no explicit long-range electrostatics. PET-MAD's energies favour large dipoles more than r²SCAN's do, so it probably exaggerates differences between layers. The slab's free faces can set its gap. The melt's height is fixed by an assumed volume for each oxide, which the added thickness mostly repeats.", "note": "This is one small glass. Its step scatters from glass to glass by 0.6 to 1.2 V, depending on the layer, so only the mean of many is a prediction. A state's shares are as the DFT code divides it among the atoms, and another division would give other shares.", "zero_of_the_shifts": "The blank only adds HfO₂ to HfO₂, which should shift nothing, yet its vacuum step lies 0.41 ± 0.05 V from that of the stack with no layer, for an unknown cause. So the zero of these shifts is unsure by about that much, and those from the blank were mostly more negative than the measured ones. This layer's mean shift is negative from the blank and positive from the stack with no layer, so the calculation doesn't show which way it moves a threshold.", "threshold_shift_of_all_cells_V": {"mean": -0.246, "standard_error": 0.081, "cells": 127, "mean_from_the_stack_with_no_layer": 0.161}, "r2SCAN": {"vacuum_step_hafnia_less_silica_eV": -0.979, "slab_gap_eV": 4.216, "highest_filled_state_shares": {"O": 0.94, "Si": 0.0, "Hf": 0.02, "Sc": 0.02, "B": 0.02}, "lowest_empty_state_shares": {"O": 0.23, "Si": 0.0, "Hf": 0.16, "Sc": 0.61, "B": 0.01}, "threshold_shift_V": -0.677, "largest_force_left_eV_per_angstrom": 0.088, "dopants": {"B": {"effective_coordination_number": 3.12, "oxygen_bond_angstrom": 1.39, "share_of_its_oxygens_on_Si": 0.12, "share_of_its_oxygens_on_Hf": 0.59}, "Sc": {"effective_coordination_number": 4.59, "oxygen_bond_angstrom": 2.068, "share_of_its_oxygens_on_Si": 0.23, "share_of_its_oxygens_on_Hf": 0.65}}, "Si_O_Si_bridges": 45, "oxygens_on_one_Si": 6, "O_O_bonds": 0}, "structure_from_the_learned_potentials": {"cell_angstrom": [10.5, 10.5, 30.0], "elements": "O O O O O O O O Si O Si O O O Si O Si O O Si O Si O O Si Si Si O O O Si O O O Si O Si O O O Si O O O O O O O O Si Si Si Si O Si O O O O Si O O Si O Si O Si O O O Si Si Hf O O Hf Hf O O O O Hf O O O O O Hf O Hf O O O O Hf O O Hf O Hf O Hf O O O O O O Hf O O O O Hf Hf Hf O Hf O O Hf O O O Hf O Hf O O O Hf Hf O O Hf O Hf O O O Hf O Hf O O O O Sc B B O O O O O B Sc O O O O Sc Sc O Sc O O B O Sc B B O O", "tags": "001010101101101100101000000111100101010101101000101000101111001110101011212122221212212111121121211212122211222212112122112122122122112111121211111111111111111111111111111111", "positions_angstrom": [[5.346, 7.885, 5.691], [6.791, 5.822, 6.091], [6.243, 8.169, 10.271], [0.037, 2.566, 6.907], [6.26, 4.81, 12.647], [3.437, 4.273, 8.326], [5.575, 5.795, 15.029], [1.665, 0.792, 5.938], [2.859, 8.873, 10.915], [7.807, 0.758, 10.949], [1.586, 2.216, 6.701], [7.499, 4.664, 10.345], [9.453, 9.843, 9.391], [2.336, 8.826, 7.437], [8.597, 0.717, 9.503], [1.554, 3.462, 9.899], [7.77, 0.373, 6.539], [4.191, 5.452, 6.067], [5.432, 0.666, 17.03], [1.474, 7.513, 7.913], [3.714, 10.233, 11.22], [8.383, 5.905, 6.361], [7.542, 0.557, 8.135], [5.347, 9.317, 7.887], [9.937, 8.491, 6.151], [5.214, 8.133, 9.002], [2.143, 9.734, 6.076], [0.795, 5.762, 11.892], [2.575, 7.996, 12.223], [3.77, 8.171, 9.758], [0.588, 2.416, 10.702], [5.153, 6.782, 8.086], [8.458, 3.424, 8.226], [0.822, 4.849, 14.191], [2.932, 2.97, 9.14], [1.634, 1.274, 11.18], [5.375, 6.476, 6.489], [7.766, 6.794, 11.823], [8.534, 5.994, 7.986], [1.411, 9.333, 10.287], [9.028, 3.075, 6.728], [7.246, 9.282, 12.51], [9.938, 5.097, 9.849], [8.937, 9.77, 6.24], [9.945, 7.64, 10.691], [9.098, 7.178, 5.614], [3.725, 9.862, 5.635], [1.899, 6.135, 7.134], [9.831, 1.835, 9.821], [8.52, 4.809, 9.096], [5.214, 5.788, 13.406], [2.922, 4.879, 6.895], [5.168, 9.394, 6.258], [10.449, 7.977, 7.605], [6.663, 7.955, 11.836], [0.84, 8.941, 5.372], [5.604, 7.37, 13.004], [0.171, 3.126, 12.097], [9.821, 9.908, 11.971], [0.035, 4.564, 12.802], [6.382, 10.398, 5.825], [2.355, 1.893, 8.087], [10.336, 9.204, 10.596], [3.895, 2.25, 10.214], [8.332, 0.0, 12.339], [8.192, 1.866, 6.031], [3.246, 1.263, 11.364], [2.261, 3.598, 6.103], [1.491, 6.836, 9.418], [8.988, 4.465, 5.876], [0.323, 6.328, 10.406], [7.642, 5.192, 11.891], [3.874, 2.423, 24.203], [10.19, 4.618, 17.092], [2.585, 4.176, 24.573], [4.339, 3.805, 18.381], [1.208, 4.175, 23.103], [0.086, 9.425, 22.807], [7.866, 5.918, 22.613], [7.86, 9.42, 22.612], [3.214, 1.759, 18.475], [3.87, 9.423, 24.204], [8.173, 9.058, 15.949], [5.339, 5.924, 22.806], [5.024, 7.673, 24.624], [2.062, 6.89, 18.509], [2.612, 9.423, 22.621], [5.112, 0.484, 18.988], [4.487, 5.74, 18.989], [2.509, 2.132, 20.488], [2.684, 10.035, 16.348], [7.83, 7.672, 24.565], [8.918, 0.798, 19.822], [1.404, 7.59, 20.911], [1.207, 7.676, 23.105], [9.207, 8.113, 20.356], [2.579, 0.673, 24.575], [5.409, 7.595, 19.219], [9.72, 7.886, 17.42], [3.876, 5.923, 24.201], [1.411, 0.548, 21.077], [6.459, 4.175, 23.098], [6.719, 7.709, 20.966], [10.271, 7.676, 24.628], [5.026, 4.174, 24.626], [2.582, 7.676, 24.577], [1.52, 2.412, 16.226], [1.269, 4.196, 20.867], [9.119, 9.423, 24.196], [2.616, 5.927, 22.62], [0.088, 2.426, 22.807], [5.335, 9.425, 22.808], [4.01, 7.527, 20.701], [9.121, 2.424, 24.197], [7.896, 9.607, 20.491], [2.895, 5.879, 20.364], [5.022, 0.674, 24.628], [7.466, 2.469, 20.36], [7.829, 0.676, 24.561], [10.269, 0.674, 24.625], [2.991, 8.098, 17.116], [7.142, 4.346, 20.904], [7.832, 4.177, 24.574], [7.175, 6.341, 18.81], [6.452, 0.675, 23.096], [7.863, 2.432, 22.613], [1.401, 0.928, 17.477], [0.091, 5.926, 22.812], [10.273, 4.173, 24.627], [3.914, 0.646, 20.642], [1.206, 0.675, 23.103], [9.12, 5.922, 24.199], [8.918, 4.76, 12.784], [3.992, 9.204, 18.798], [6.455, 7.675, 23.095], [6.57, 9.422, 19.022], [8.116, 6.201, 20.554], [9.786, 5.767, 19.514], [0.593, 10.381, 15.5], [2.614, 2.421, 22.621], [0.326, 7.831, 19.131], [5.336, 2.425, 22.808], [0.313, 4.109, 18.989], [3.744, 3.849, 20.36], [3.76, 1.797, 12.803], [3.952, 4.476, 16.347], [2.386, 7.204, 15.474], [8.146, 5.254, 17.396], [3.594, 1.107, 13.964], [8.708, 7.923, 16.541], [7.973, 6.799, 16.169], [9.72, 1.034, 17.502], [6.195, 4.5, 16.979], [5.415, 9.66, 15.184], [6.593, 0.694, 20.969], [5.223, 4.907, 16.095], [2.717, 9.408, 20.552], [2.168, 4.267, 18.253], [5.888, 2.478, 19.107], [1.327, 9.511, 18.679], [3.693, 5.447, 13.205], [1.564, 4.324, 16.162], [2.168, 6.597, 13.534], [8.927, 2.975, 18.978], [6.21, 7.97, 15.522], [4.443, 1.316, 14.994], [8.472, 0.72, 13.773], [9.609, 1.6, 18.827], [4.972, 7.616, 17.072], [9.154, 0.263, 15.581], [5.087, 0.352, 15.761], [1.928, 10.336, 15.204], [2.491, 0.256, 14.051], [0.594, 2.006, 19.125]]}, "structure_after_r2SCAN": {"cell_angstrom": [10.5, 10.5, 30.0], "elements": "O O O O O O O O Si O Si O O O Si O Si O O Si O Si O O Si Si Si O O O Si O O O Si O Si O O O Si O O O O O O O O Si Si Si Si O Si O O O O Si O O Si O Si O Si O O O Si Si Hf O O Hf Hf O O O O Hf O O O O O Hf O Hf O O O O Hf O O Hf O Hf O Hf O O O O O O Hf O O O O Hf Hf Hf O Hf O O Hf O O O Hf O Hf O O O Hf Hf O O Hf O Hf O O O Hf O Hf O O O O Sc B B O O O O O B Sc O O O O Sc Sc O Sc O O B O Sc B B O O", "tags": "001010101101101100101000000111100101010101101000101000101111001110101011212122221212212111121121211212122211222212112122112122122122112111121211111111111111111111111111111111", "positions_angstrom": [[5.346, 7.885, 5.691], [6.791, 5.822, 6.091], [6.291, 8.159, 10.208], [0.037, 2.566, 6.907], [6.179, 4.801, 12.558], [3.437, 4.273, 8.326], [5.297, 5.822, 14.835], [1.665, 0.792, 5.938], [2.824, 8.887, 10.874], [7.751, 0.755, 10.853], [1.586, 2.216, 6.701], [7.47, 4.682, 10.309], [9.44, 9.837, 9.335], [2.336, 8.826, 7.437], [8.589, 0.709, 9.453], [1.545, 3.47, 9.872], [7.77, 0.373, 6.539], [4.191, 5.452, 6.067], [5.281, 0.616, 16.803], [1.474, 7.513, 7.913], [3.689, 10.237, 11.189], [8.383, 5.905, 6.361], [7.542, 0.557, 8.135], [5.347, 9.317, 7.887], [9.937, 8.491, 6.151], [5.214, 8.133, 9.002], [2.143, 9.734, 6.076], [0.715, 5.735, 11.819], [2.474, 8.034, 12.17], [3.779, 8.16, 9.768], [0.568, 2.397, 10.619], [5.153, 6.782, 8.086], [8.458, 3.424, 8.226], [0.75, 4.825, 14.054], [2.932, 2.97, 9.14], [1.614, 1.249, 11.052], [5.375, 6.476, 6.489], [7.746, 6.78, 11.833], [8.534, 5.994, 7.986], [1.383, 9.326, 10.209], [9.028, 3.075, 6.728], [7.214, 9.274, 12.453], [9.943, 5.074, 9.811], [8.937, 9.77, 6.24], [9.909, 7.638, 10.632], [9.098, 7.178, 5.614], [3.725, 9.862, 5.635], [1.899, 6.135, 7.134], [9.814, 1.822, 9.746], [8.52, 4.809, 9.096], [5.067, 5.78, 13.206], [2.922, 4.879, 6.895], [5.168, 9.394, 6.258], [10.449, 7.977, 7.605], [6.649, 7.946, 11.779], [0.84, 8.941, 5.372], [5.506, 7.368, 12.853], [0.109, 3.079, 12.01], [9.759, 9.91, 11.907], [-0.044, 4.517, 12.695], [6.382, 10.398, 5.825], [2.355, 1.893, 8.087], [10.309, 9.203, 10.545], [3.92, 2.237, 10.164], [8.26, 0.016, 12.236], [8.192, 1.866, 6.031], [3.218, 1.266, 11.284], [2.261, 3.598, 6.103], [1.496, 6.831, 9.411], [8.988, 4.465, 5.876], [0.294, 6.332, 10.35], [7.582, 5.181, 11.86], [3.505, 2.458, 23.86], [9.941, 4.634, 16.785], [2.216, 4.211, 24.23], [4.078, 3.817, 18.12], [0.84, 4.21, 22.761], [-0.283, 9.46, 22.464], [7.497, 5.953, 22.27], [7.492, 9.455, 22.269], [2.942, 1.748, 18.173], [3.502, 9.458, 23.861], [7.876, 9.076, 15.662], [4.97, 5.959, 22.463], [4.656, 7.708, 24.282], [1.739, 6.867, 18.221], [2.243, 9.458, 22.278], [4.837, 0.491, 18.733], [4.189, 5.756, 18.693], [2.203, 2.15, 20.172], [2.43, 10.045, 16.055], [7.461, 7.707, 24.222], [8.624, 0.818, 19.521], [1.048, 7.632, 20.585], [0.839, 7.711, 22.762], [8.879, 8.128, 19.997], [2.211, 0.708, 24.232], [5.098, 7.612, 18.918], [9.437, 7.855, 17.061], [3.507, 5.958, 23.858], [1.07, 0.575, 20.729], [6.091, 4.21, 22.756], [6.39, 7.732, 20.644], [9.902, 7.711, 24.286], [4.658, 4.209, 24.283], [2.213, 7.711, 24.234], [1.267, 2.395, 15.943], [0.926, 4.268, 20.546], [8.75, 9.458, 23.853], [2.247, 5.962, 22.277], [-0.28, 2.46, 22.464], [4.966, 9.46, 22.466], [3.672, 7.549, 20.388], [8.752, 2.459, 23.854], [7.591, 9.631, 20.169], [2.573, 5.896, 20.047], [4.653, 0.709, 24.285], [7.167, 2.5, 20.038], [7.46, 0.711, 24.218], [9.9, 0.709, 24.282], [2.683, 8.147, 16.881], [6.82, 4.375, 20.546], [7.463, 4.212, 24.231], [6.863, 6.397, 18.474], [6.083, 0.71, 22.753], [7.494, 2.467, 22.27], [1.151, 0.939, 17.199], [-0.277, 5.961, 22.469], [9.905, 4.208, 24.284], [3.587, 0.674, 20.36], [0.837, 0.71, 22.76], [8.752, 5.957, 23.856], [8.843, 4.697, 12.736], [3.687, 9.243, 18.531], [6.086, 7.71, 22.752], [6.281, 9.416, 18.716], [7.78, 6.234, 20.219], [9.41, 5.768, 19.127], [0.333, 10.366, 15.219], [2.245, 2.456, 22.278], [0.002, 7.818, 18.796], [4.968, 2.46, 22.465], [0.004, 4.121, 18.678], [3.44, 3.866, 20.081], [3.65, 1.888, 12.703], [3.696, 4.462, 16.089], [2.168, 7.182, 15.265], [7.914, 5.314, 17.101], [3.362, 1.199, 13.841], [8.415, 7.919, 16.194], [7.693, 6.8, 15.799], [9.446, 1.046, 17.226], [5.95, 4.49, 16.727], [5.136, 9.724, 14.869], [6.264, 0.718, 20.612], [4.972, 4.906, 15.865], [2.38, 9.429, 20.232], [1.894, 4.25, 18.01], [5.586, 2.499, 18.809], [1.041, 9.477, 18.32], [3.573, 5.447, 12.882], [1.388, 4.312, 15.954], [2.048, 6.56, 13.375], [8.641, 2.987, 18.67], [5.919, 8.026, 15.25], [4.145, 1.387, 14.921], [8.321, 0.839, 13.604], [9.331, 1.62, 18.54], [4.67, 7.678, 16.797], [8.908, 0.277, 15.386], [4.854, 0.374, 15.545], [1.669, 10.367, 14.928], [2.243, 0.373, 13.814], [0.306, 2.037, 18.821]]}, "run_times": ["melt and quench of 2 cells with the learned potential PET-MAD, 64 runs (174 atoms): 3,039 to 5,379 s each on 4 vCPUs (AMD EPYC).", "r²SCAN relaxation, 127 runs (174 atoms): 98 to 826 s each on 16 vCPUs (AMD EPYC, Intel Xeon).", "HSE06 single point, 4 runs (174 atoms): 584 to 919 s each on 16 vCPUs (AMD EPYC, Intel Xeon)."]}